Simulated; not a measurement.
{"formula": "AgNiF3", "space_group": "Cmcm", "property": "band gap and magnetic moments under pressure", "method": {"name": "r²SCAN+U (U = 2.4 eV on Ni), from cells of slightly less and more volume with the shape and atoms relaxed, at 0 K", "program": "dft", "known_error": "In our tests of r²SCAN on nine mostly stiff crystals without moments, the gap's dE/d ln V was on average 1.0 eV from the measured one and its dE/dP 7 meV per GPa, though a soft crystal's error per GPa can be many times that, and those tests say nothing of a magnet's slopes."}, "notes": ["The remaining notes are on the crystal's structure and ground state.", "In our tests on five chlorides and bromides, the gap in r²SCAN with a U was up to 1.5 eV too narrow. We have tested no fluoride, whose gap may be several eV too narrow.", "r²SCAN+U can choose the wrong magnetic order, or give one to a crystal that really has none."], "caution": "Some of these results are doubtful; see the notes after them.", "structure": {"cell": {"a": 3.009, "b": 10.575, "c": 7.586}, "sites": [["Ag", "4c", 0, 0.2548, 0.25], ["Ni", "4a", 0, 0, 0], ["F", "4c", 0, 0.9455, 0.25], ["F", "8f", 0, 0.3755, 0.5436]], "relaxed_in": "r²SCAN+U (U = 2.4 eV on Ni)", "starting_structure": "a calculated one from the Materials Project"}, "values": {"gap_slope_with_pressure_meV_per_GPa": 5.7, "gap_slope_with_log_volume_eV": -0.5, "least_direct_gap_slope_with_log_volume_eV": -1.01, "log_moment_slope_with_log_volume": 0.02, "hydrostatic_bulk_modulus_GPa": 87.9}, "ground_state": {"method": "r²SCAN+U", "program": "dft", "energy_above_hull_meV_per_atom": 7, "band_gap_eV": 2.31, "magnetic_order": "antiferromagnetic"}, "notes_on_the_results": {"notes": ["With 2% less and more volume (steps of 0.02 in ln V), and the shape and atoms relaxed, in the same magnetic order, the pressure changes by +1.84 and −1.68 GPa, which is a bulk modulus of 87.9 GPa. Each 1% of volume changes a by 0.29%, b by 0.61% and c by 0.09%.", "The r²SCAN+U gap changes by +10 meV when squeezed and by −10 meV when stretched, so dE/d ln V is −0.50 eV and dE/dP is 5.7 meV per GPa.", "The least direct gap changes by +20 meV when squeezed and by −20 meV when stretched, so its dE/d ln V is −1.01 eV and its dE/dP is 11.5 meV per GPa.", "The integral of the spin density's size, which is 0.40 μB per atom, changes by −0.04% when squeezed and by +0.04% when stretched, so d ln m/d ln V is 0.02.", "A slope of under 1 eV in the volume is within the method's error, so even its sign is unsure.", "The remaining notes are on the crystal's structure and ground state.", "The crystal lies 7 meV per atom above another structure of this formula, one from our own calculations in space group Pnma."]}, "run_times": {"this_property": ["r²SCAN+U relaxation in a fixed cell, 8 runs (10 atoms, 320 k-points, spin-polarised): from 13 s (1 step) to 38 s (5 steps) on 16 vCPUs (AMD EPYC), summing to 3.2 min.", "r²SCAN+U single point with band energies, 3 runs (10 atoms, 320 k-points, bands at 62 k-points, spin-polarised): 11 to 13 s each on 16 vCPUs (AMD EPYC), summing to 37 s.", "Together these used 61 vCPU-minutes."]}}